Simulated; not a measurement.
{"formula": "SrIn4Se7", "space_group": "Pmn2_1", "property": "electric field gradients and quadrupole couplings", "method": {"name": "r²SCAN+rVV10", "program": "dft", "known_error": "In our tests on 74 crystals, 83 quadrupole couplings of various elements lay typically 10% from the measured ones, and within 25% four times in five, though small ones can be far off."}, "notes": ["The gradients are for atoms at rest. Vzz is the tensor's principal value of largest size. A coupling is the size of eQVzz/h, for the isotope's tabulated quadrupole moment Q (Stone, IAEA, INDC(NDS)-0833, 2021). A site's number counts its element's sites in the structure's order.", "Spin–orbit coupling is left out, which can move the gradients at and beside In. In our tests it moved some heavy elements' by next to nothing, and Bi's in Bi₂Se₃ by over half.", "The remaining notes are on the crystal's structure and ground state.", "The gap in r²SCAN+rVV10 is typically 20 to 30% too narrow, by our tests."], "structure": {"cell": {"a": 16.383, "b": 6.83, "c": 6.511}, "sites": [["Sr", "2a", 0, 0.0891, 0], ["In", "4b", 0.1203, 0.65, 0.2748], ["In", "4b", 0.2499, 0.8291, 0.7811], ["Se", "2a", 0, 0.8542, 0.4142], ["Se", "4b", 0.1081, 0.708, 0.8819], ["Se", "4b", 0.1071, 0.2888, 0.3781], ["Se", "4b", 0.2368, 0.204, 0.8766]], "relaxed_in": "r²SCAN+rVV10", "starting_structure": "a calculated one from the Alexandria database"}, "values": {"sites": {"Sr": {"Vzz_1e21_V_per_m2": -4.0, "asymmetry": 0.36, "isotope": "87Sr", "quadrupole_coupling_size_MHz": 29.5, "highest_NQR_line_MHz": 4.87}, "In1": {"Vzz_1e21_V_per_m2": 5.83, "asymmetry": 0.71, "Vzz_axis": "at 72° to its shortest bond (to Se)", "isotope": "115In", "quadrupole_coupling_size_MHz": 109, "highest_NQR_line_MHz": 17.4}, "In2": {"Vzz_1e21_V_per_m2": -11.2, "asymmetry": 0.08, "Vzz_axis": "at 24° to its shortest bond (to Se)", "isotope": "115In", "quadrupole_coupling_size_MHz": 208, "highest_NQR_line_MHz": 34.7}, "Se1": {"Vzz_1e21_V_per_m2": -25.3, "asymmetry": 0.44}, "Se2": {"Vzz_1e21_V_per_m2": -23.0, "asymmetry": 0.6}, "Se3": {"Vzz_1e21_V_per_m2": -25.5, "asymmetry": 0.28}, "Se4": {"Vzz_1e21_V_per_m2": -9.39, "asymmetry": 0.32}}}, "ground_state": {"method": "r²SCAN+rVV10", "program": "dft", "energy_above_hull_meV_per_atom": 67, "magnetic_order": "none"}, "notes_on_the_results": {"notes": ["By Löwdin's projections, In1's p orbital along the axis of Vzz holds 0.51 electrons, and the two across it 0.55 each on average; In2's p orbital along the axis of Vzz holds 0.57 electrons, and the two across it 0.50 each on average. These counts move charge from anions to cations, so they compare only between sites with like neighbours, and to about 0.03 electron. In our tests an imbalance of under 0.2 electron followed the gradient poorly."]}, "run_times": {"this_property": ["r²SCAN+rVV10 single point with electric field gradients (24 atoms, 60 k-points): 44 s on 16 vCPUs (Intel Xeon).", "r²SCAN+rVV10 single point (24 atoms, 60 k-points): 76 s on 16 vCPUs (Intel Xeon).", "Together these used 32 vCPU-minutes."]}}